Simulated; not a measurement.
{"formula": "V4Zn2CN", "space_group": "P-3m1", "property": "plasma frequency and Fermi velocity", "method": {"name": "r²SCAN", "program": "The DFT code and BoltzTraP2 26.3.1", "known_error": "In our tests on 28 metals, its plasma frequencies missed the measured ones by 13% in the median and were mostly too high, most of all in the magnets Fe and FeSn, at 1.7 and 2.6 times the measured."}, "notes": ["BoltzTraP2 interpolated the bands from 759 irreducible k-points. The sums over the Fermi surface are at 300 K, without spin–orbit coupling, averaged over magnetic domains. The plasma frequency is Drude's, unscreened. All electrons are taken to have one mean free path λ, which isn't calculated. Correlations that make electrons heavier are left out.", "These are the figures of the magnetic order that is given, and can change much with that order."], "caution": "The crystal's structure or ground state is in some doubt; see the notes after the results.", "values": {"plasma_frequency_eV": 2.05, "rms_fermi_velocity_1e5_m_per_s": 2.15, "resistivity_times_mean_free_path_1e-16_ohm_m2": 26.9, "lowest_plasma_frequency_eV": 1.35, "highest_plasma_frequency_eV": 2.32, "resistivity_times_mean_free_path_along_best_axis_1e-16_ohm_m2": 20.9, "resistivity_times_mean_free_path_along_worst_axis_1e-16_ohm_m2": 63.5}, "structure": {"cell": {"a": 2.887, "c": 12.966}, "sites": [["V", "2d", "1/3", "2/3", 0.0847], ["V", "2d", "1/3", "2/3", 0.4169], ["Zn", "2d", "1/3", "2/3", 0.7487], ["C", "1a", 0, 0, 0], ["N", "1b", 0, 0, 0.5]], "relaxed_in": "r²SCAN", "starting_structure": "a calculated one from the Open Quantum Materials Database"}, "ground_state": {"method": "r²SCAN", "program": "dft", "energy_above_hull_meV_per_atom": 55, "magnetic_order": "antiferromagnetic"}, "notes_on_the_results": {"notes": ["The plasma frequency is 2.32 eV in the ab plane and 1.35 along c, with a root mean square of 2.05. On their own k-mesh, these sums have 0.40 states per eV and atom at the Fermi level.", "The resistivity times λ is 20.9 × 10⁻¹⁶ Ω m² in the ab plane and 63.5 along c, with a harmonic mean of 26.9.", "The remaining notes are on the crystal's structure and ground state.", "DFT often gives a metal weak moments that the real one lacks, so this one's may not be real."]}, "run_times": {"this_property": ["r²SCAN single point with band energies, 5 runs (16 atoms, 486 k-points, spin-polarised): from 33 s (bands at 112 k-points) to 68 s (bands at 759 k-points) on 16 vCPUs (AMD EPYC), summing to 4.3 min.", "BoltzTraP2, band interpolation and Boltzmann transport, 3 runs (16 atoms, 16 bands): from 8 s (112 irreducible k-points) to 13 s (759 irreducible k-points) on 4 vCPUs (AMD EPYC), summing to 29 s.", "Together these used 71 vCPU-minutes."]}}